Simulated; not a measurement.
{"formula": "LuV2Al20", "space_group": "Fd-3m", "property": "relaxed structure and formation energy", "method": {"name": "r²SCAN", "program": "dft", "known_error": "On alloys and other crystals with few anions or none in our tests, it missed measured formation enthalpies by 0.05 eV per atom and volumes by 1.5% on average. Its competing phases and elements may have used any of our builds. Put on one zero, their energies agreed within 0.13 meV per atom in nine of ten, but about one magnetic run in fifty ended in another state."}, "notes": ["A learned potential took the relaxation's first steps, and DFT finished it. No distortion of lower symmetry was looked for, except any that an order of spins or orbitals brings, so the crystal may be unstable against one.", "The hull is built from a list of measured and predicted phases of these elements, in the same method. Most of those were relaxed by a learned potential and then loosely by DFT, which in a few left the potential's cell as it was.", "In our tests the cohesive energies of 22 transition metals missed by 0.4 eV per atom on average, and a compound carries its elements' errors in proportion.", "The states at the Fermi level are averaged over about 0.1 eV.", "A label such as Al1 counts that element's sites, in the structure's order.", "The formation energy is relative to hcp Lu (ferromagnetic in r²SCAN, unlike the real metal; the moments lower that metal by about 25 meV per Lu atom), bcc V and fcc Al.", "Our list of phases has no other structure of this formula, so none was compared."], "values": {"formation_energy_eV_per_atom": -0.197, "energy_above_hull_meV_per_atom": 0, "cohesive_energy_eV_per_atom": 3.91, "band_gap_eV": 0.0, "states_at_fermi_level_per_eV_per_atom": 0.34, "unenhanced_sommerfeld_coefficient_mJ_per_K2_per_mol_of_atoms": 0.8, "density_g_per_cm3": 3.66, "volume_Å3_per_atom": 16.09, "magnetic_order": "none", "dimensions_of_bonding": 3, "is_polar": false, "nearest_neighbours_Å": {"V–Al": 2.55, "Al–Al": 2.67, "Lu–Al": 3.11}, "neighbours": {"Lu": "16 Al (4 at 3.11 and 12 at 3.17 Å)", "V": "12 Al (6 at 2.55 and 6 at 2.79 Å) [icosahedron]", "Al1": "12 Al at 3.06 Å and 2 Lu at 3.11 Å", "Al2": "2 V at 2.55 Å and 10 Al (2 at 2.68, 4 at 2.81 and 4 at 2.82 Å)", "Al3": "10 Al at 2.67 to 3.06 Å, 1 V at 2.79 Å and 1 Lu at 3.17 Å"}, "lowest_mixture_of_other_formulas": [{"formula": "Al", "share_of_atoms": 0.478}, {"formula": "VAl3", "space_group": "I4/mmm", "share_of_atoms": 0.348, "formation_energy_eV_per_atom": -0.336, "structure_is_from": "the Materials Project"}, {"formula": "LuAl3", "space_group": "Pm-3m", "share_of_atoms": 0.174, "formation_energy_eV_per_atom": -0.449, "structure_is_from": "the Materials Project"}], "energy_above_that_mixture_meV_per_atom": -2}, "measured": ["Measured at an unlisted temperature: a = 14.513 Å (Winiarski et al., Physical Review B, 2016; COD 1543140). The relaxed volume is 3.2% smaller. In the measured cell, the relaxed fractional coordinates put every atom within 0.01 Å of its measured place.", "Measured: volume 16.61 Å³/atom (diffraction)."], "structure": {"origin_choice": 2, "cell": {"a": 14.358}, "sites": [["Lu", "8a", 0.125, 0.125, 0.125], ["V", "16d", 0.5, 0.5, 0.5], ["Al", "16c", 0, 0, 0], ["Al", "48f", 0.4865, 0.125, 0.125], ["Al", "96g", 0.0592, 0.0592, 0.3249]], "relaxed_in": "r²SCAN", "before_relaxation": {"source": "a measured one from the Crystallography Open Database", "space_group": "Fd-3m", "origin_choice": 2, "cell": {"a": 14.513}, "sites": [["Lu", "8a", 0.125, 0.125, 0.125], ["V", "16d", 0.5, 0.5, 0.5], ["Al", "16c", 0, 0, 0], ["Al", "48f", 0.486, 0.125, 0.125], ["Al", "96g", 0.0593, 0.0593, 0.3245]]}}, "notes_on_the_results": {"notes": ["The relaxed crystal is itself among the listed phases, and the Materials Project or the COD lists a sample in its space group.", "No lower state came from starting with parallel or opposed spins."]}, "run_times": {"relaxation_and_ground_state": ["The learned potential PET-OMat, first guess at the structure, which DFT may not use (46 atoms): 8 s on 4 vCPUs (AMD EPYC).", "r²SCAN single point (46 atoms, 16 k-points, spin-polarised): 20 s on 4 vCPUs (AMD EPYC).", "r²SCAN single point, 6 runs: from 8 s (46 atoms, 4×4×4 k-mesh, light settings) to 40 s (92 atoms, 32 k-points, spin-polarised, light settings) on 16 vCPUs (AMD EPYC), summing to 1.8 min.", "r²SCAN relaxation (46 atoms, 4×4×4 k-mesh, 5 steps): 14 s on 16 vCPUs (AMD EPYC).", "r²SCAN single point with band energies (46 atoms, 4×4×4 k-mesh, bands at 32 k-points): 22 s on 16 vCPUs (AMD EPYC).", "Together these used 40 vCPU-minutes."]}}